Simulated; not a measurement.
{"formula": "C8H6F3NO", "space_group": "P-1", "property": "spin–orbit splittings at the band edges", "method": {"name": "r²SCAN with spin–orbit coupling", "program": "dft", "known_error": "In our tests on 11 semiconductors with no atom heavier than tellurium, r²SCAN's split-off energies were typically 5% under the measured ones (in Carrier and Wei, arXiv:cond-mat/0403409), while its gaps are usually too narrow, and its spin splittings have had only one test against measurement (Sakano et al., arXiv:1205.3005)."}, "notes": ["The bands, and so the gap, were made self-consistent with spin–orbit coupling, with no atom moved.", "The crystal has an inversion, which with time reversal keeps every level twofold, so no band's spins are split.", "Coordinates of k are in the reciprocal axes of the conventional cell.", "The remaining notes are on the crystal's structure and ground state.", "In a crystal of molecules, the gap in r²SCAN+rVV10 was typically 35 to 45% narrower than by G₀W₀ in our tests."], "structure": {"cell": {"a": 4.924, "b": 7.002, "c": 11.015, "alpha": 101.98, "beta": 99.07, "gamma": 99.03}, "sites": [["C", "2i", 0.0214, 0.2887, 0.1054], ["C", "2i", 0.0528, 0.1303, 0.1753], ["C", "2i", 0.0864, 0.8363, 0.3086], ["C", "2i", 0.0997, 0.6888, 0.3891], ["C", "2i", 0.156, 0.1756, 0.7789], ["C", "2i", 0.172, 0.0284, 0.8452], ["C", "2i", 0.2962, 0.1402, 0.2629], ["C", "2i", 0.3128, -0.0066, 0.3291], ["H", "2i", 0.236, 0.5077, 0.0424], ["H", "2i", 0.3321, 0.2974, 0.7938], ["H", "2i", 0.3606, 0.0362, 0.9131], ["H", "2i", 0.4427, 0.3613, 0.1093], ["H", "2i", 0.4711, 0.2644, 0.2822], ["H", "2i", 0.5019, 0.0012, 0.3965], ["O", "2i", 0.2164, 0.6886, 0.9402], ["N", "2i", 0.2553, 0.4053, 0.096], ["F", "2i", 0.0534, 0.7652, 0.5058], ["F", "2i", 0.0935, 0.4795, 0.6597], ["F", "2i", 0.3527, 0.6367, 0.407]], "relaxed_in": "r²SCAN+rVV10", "starting_structure": "a measured one from the Crystallography Open Database"}, "values": {"r²SCAN_gap_without_the_coupling_eV": 3.72, "r²SCAN_gap_with_the_coupling_eV": 3.72, "valence_top_at": "zone-boundary point k = (0.5, 0, −0.5)", "conduction_bottom_at": "zone-boundary point k = (0.5, 0, 0)", "valence_spin_splitting_meV": 0, "valence_spin_splitting_coefficient_α_eV_Å": 0, "conduction_spin_splitting_meV": 0, "conduction_spin_splitting_coefficient_α_eV_Å": 0}, "ground_state": {"method": "r²SCAN+rVV10", "program": "dft", "energy_above_hull_meV_per_atom": 241, "magnetic_order": "none"}, "notes_on_the_results": {"notes": ["Without the coupling, neither edge is a threefold level that lies clear of the other bands, so no split-off energy is given.", "The remaining notes are on the crystal's structure and ground state.", "Its volume ends 8% smaller than in the measured structure from which it began. The calculation leaves out thermal and zero-point expansion."]}, "run_times": {"this_property": ["r²SCAN single point, 2 runs (38 atoms): 6 s (30 k-points) and 16 s (120 k-points) on 16 vCPUs (AMD EPYC).", "r²SCAN single point with band energies, 3 runs (38 atoms, 30 k-points): from 12 s (bands at 45 k-points) to 18 s (bands at 131 k-points) on 16 vCPUs (AMD EPYC), summing to 43 s.", "r²SCAN+SOC single point with band energies (38 atoms, 30 k-points, with a search for the band edges over many further k-points): 19 s on 16 vCPUs (AMD EPYC).", "Together these used 22 vCPU-minutes."]}}